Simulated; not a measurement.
{"formula": "La3TiO4Cl5", "space_group": "Pnma", "property": "electric field gradients and quadrupole couplings", "method": {"name": "r²SCAN", "program": "dft", "known_error": "In our tests on 74 crystals, 83 quadrupole couplings of various elements lay typically 10% from the measured ones, and within 25% four times in five, though small ones can be far off."}, "notes": ["The gradients are for atoms at rest. Vzz is the tensor's principal value of largest size. A coupling is the size of eQVzz/h, for the isotope's tabulated quadrupole moment Q (Stone, IAEA, INDC(NDS)-0833, 2021). A site's number counts its element's sites in the structure's order.", "The remaining notes are on the crystal's structure and ground state.", "The gap in r²SCAN is typically 20 to 30% too narrow, by our tests."], "caution": "Some of these results are doubtful; see the notes after them.", "values": {"sites": {"La1": {"Vzz_1e21_V_per_m2": -22.7, "asymmetry": 0.25, "isotope": "139La", "quadrupole_coupling_size_MHz": 113, "highest_NQR_line_MHz": 24.1}, "La2": {"Vzz_1e21_V_per_m2": -21.3, "asymmetry": 0.92, "isotope": "139La", "quadrupole_coupling_size_MHz": 106, "highest_NQR_line_MHz": 20.7}, "La3": {"Vzz_1e21_V_per_m2": -18.2, "asymmetry": 0.75, "isotope": "139La", "quadrupole_coupling_size_MHz": 90.6, "highest_NQR_line_MHz": 18.2}, "Ti": {"Vzz_1e21_V_per_m2": 2.75, "asymmetry": 0.41, "isotope": "49Ti", "quadrupole_coupling_size_MHz": 16.5, "highest_NQR_line_MHz": 3.47}, "O1": {"Vzz_1e21_V_per_m2": 1.04, "asymmetry": 0.89, "isotope": "17O", "quadrupole_coupling_size_MHz": 0.642, "highest_NQR_line_MHz": 0.173}, "O2": {"Vzz_1e21_V_per_m2": 0.96, "asymmetry": 0.51, "isotope": "17O", "quadrupole_coupling_size_MHz": 0.596, "highest_NQR_line_MHz": 0.171}, "O3": {"Vzz_1e21_V_per_m2": 0.87, "asymmetry": 0.71, "isotope": "17O", "quadrupole_coupling_size_MHz": 0.538, "highest_NQR_line_MHz": 0.149}, "O4": {"Vzz_1e21_V_per_m2": -1.05, "asymmetry": 0.84, "isotope": "17O", "quadrupole_coupling_size_MHz": 0.651, "highest_NQR_line_MHz": 0.177}, "Cl1": {"Vzz_1e21_V_per_m2": -1.34, "asymmetry": 0.9, "Vzz_axis": "along b", "isotope": "35Cl", "quadrupole_coupling_size_MHz": 2.65, "highest_NQR_line_MHz": 1.5}, "Cl2": {"Vzz_1e21_V_per_m2": -2.66, "asymmetry": 0.28, "Vzz_axis": "towards a neighbouring La", "isotope": "35Cl", "quadrupole_coupling_size_MHz": 5.26, "highest_NQR_line_MHz": 2.66}, "Cl3": {"Vzz_1e21_V_per_m2": 3.04, "asymmetry": 0.63, "Vzz_axis": "at 42° to its shortest bond (to La)", "isotope": "35Cl", "quadrupole_coupling_size_MHz": 6.01, "highest_NQR_line_MHz": 3.2}, "Cl4": {"Vzz_1e21_V_per_m2": 2.16, "asymmetry": 0.85, "Vzz_axis": "at 34° to its shortest bond (to La)", "isotope": "35Cl", "quadrupole_coupling_size_MHz": 4.28, "highest_NQR_line_MHz": 2.38}, "Cl5": {"Vzz_1e21_V_per_m2": 2.2, "asymmetry": 0.41, "Vzz_axis": "towards a neighbouring O", "isotope": "35Cl", "quadrupole_coupling_size_MHz": 4.34, "highest_NQR_line_MHz": 2.23}}}, "structure": {"cell": {"a": 16.876, "b": 4.066, "c": 14.737}, "sites": [["La", "4c", 0.1204, 0.25, 0.0796], ["La", "4c", 0.1304, 0.25, 0.7383], ["La", "4c", 0.3794, 0.25, 0.9149], ["Ti", "4c", 0.2915, 0.25, 0.4098], ["O", "4c", 0.1828, 0.25, 0.409], ["O", "4c", 0.2083, 0.25, 0.9075], ["O", "4c", 0.3448, 0.25, 0.3012], ["O", "4c", 0.3477, 0.25, 0.5164], ["Cl", "4c", 0.0167, 0.25, 0.9034], ["Cl", "4c", 0.0206, 0.25, 0.2852], ["Cl", "4c", 0.0552, 0.25, 0.5551], ["Cl", "4c", 0.2975, 0.25, 0.0995], ["Cl", "4c", 0.3202, 0.25, 0.7244]], "relaxed_in": "r²SCAN", "starting_structure": "a calculated one from the Materials Project"}, "ground_state": {"method": "r²SCAN", "program": "dft", "energy_above_hull_meV_per_atom": 0, "magnetic_order": "none"}, "notes_on_the_results": {"notes": ["By Löwdin's projections, Cl2's p orbital along the axis of Vzz holds 1.87 electrons, and the two across it 1.83 each on average; Cl3's p orbital along the axis of Vzz holds 1.79 electrons, and the two across it 1.83 each on average; Cl5's p orbital along the axis of Vzz holds 1.80 electrons, and the two across it 1.84 each on average. These counts move charge from anions to cations, so they compare only between sites with like neighbours, and to about 0.03 electron. In our tests an imbalance of under 0.2 electron followed the gradient poorly.", "Where the asymmetry is near 1, Vzz's sign and axis say little."]}, "run_times": {"this_property": ["r²SCAN single point with electric field gradients (52 atoms, 60 k-points): 37 s on 16 vCPUs (AMD EPYC).", "r²SCAN single point (52 atoms, 60 k-points): 72 s on 16 vCPUs (AMD EPYC).", "Together these used 29 vCPU-minutes."]}}